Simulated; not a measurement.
{"formula": "TaNbFe2", "space_group": "Fm-3m", "property": "magnetic ground state among collinear orders", "method": {"name": "r²SCAN", "program": "dft", "known_error": "On metals of V to Ni other than oxides and halides in our tests, it told rightly whether a magnet has a net moment or is an antiferromagnet in 82 of 96, made strong magnets' net moments 14% too large on average, and gave moments to 13 of 22 that have no magnetic order. Its competing phases and elements may have used any of our builds. Put on one zero, their energies agreed within 0.13 meV per atom in nine of ten, but about one magnetic run in fifty ended in another state."}, "notes": ["The moments are spins alone, and a site's is that within a sphere whose radius is about 0.4 of its atom's shortest bond.", "The values with spin–orbit coupling rest on a further run, with no atom moved and the spins started along c. All the others leave it out.", "The polarisation is averaged over about 0.1 eV.", "Moments that are too large can reverse the polarisation's sign, as they do in iron.", "r²SCAN puts the magnetic metals Cr, Fe and Co too low in energy beside many of their compounds, so one that has been made can seem unstable, most of all where that element is among its competing phases.", "In our tests r²SCAN made most magnetic metals' net moments too large, a few by over half. A weak moment can be several times too large, and even a large one may not be real."], "caution": "Some of these results are doubtful; see the notes after them.", "structure": {"cell": {"a": 6.139}, "sites": [["Ta", "4a", 0, 0, 0], ["Nb", "4b", 0.5, 0.5, 0.5], ["Fe", "8c", 0.25, 0.25, 0.25]], "relaxed_in": "r²SCAN", "starting_structure": "a calculated one from the Alexandria database"}, "values": {"magnetic_order": "ferromagnetic", "kind_of_order_is_decided_in_this_method": true, "net_moment_μB_per_formula_unit": 2.05, "magnetisation_T": 0.41, "site_moments_μB": {"Ta": -0.36, "Nb": -0.36, "Fe": 1.7}, "spin_polarisation_at_fermi_level_percent": 62, "with_spin_orbit": {"sizes_of_spin_moments_μB": {"Ta": 0.36, "Nb": 0.35, "Fe": 1.7}, "net_spin_moment_μB_per_formula_unit": 2.08}, "without_it_on_the_same_k_points": {"sizes_of_spin_moments_μB": {"Ta": 0.36, "Nb": 0.36, "Fe": 1.7}, "net_spin_moment_μB_per_formula_unit": 2.06}, "list_of_orders": [{"order": "parallel spins", "energy_meV_per_magnetic_atom": 0}, {"order": "spins opposed in 1/6 of the Fe–Fe pairs at 3.07 Å", "energy_meV_per_magnetic_atom": 19.4}, {"order": "spins opposed in 1/3 of the Fe–Fe pairs at 3.07 Å", "energy_meV_per_magnetic_atom": 19.4}, {"order": "spins opposed in 2/3 of the Fe–Fe pairs at 3.07 Å", "energy_meV_per_magnetic_atom": 66}, {"order": "spins opposed in all of the Fe–Fe pairs at 3.07 Å", "energy_meV_per_magnetic_atom": 132}]}, "ground_state": {"method": "r²SCAN", "program": "dft", "energy_above_hull_meV_per_atom": 73}, "notes_on_the_results": {"notes": ["By their coarse meshes of k-points, the list's energies can be several meV off.", "The opposed moments on Ta and Nb are too small to count in the order's name, and over 0.5 μB they would make it ferrimagnetic.", "This is the lowest state found from 14 collinear starts. The list's distances and energies, per Fe, are from rougher runs with fewer k-points, on the structure relaxed from parallel spins. With the two compared states relaxed and with the full k-points, the best other state of short period (spins opposed in 1/3 of the pairs at 3.07 Å) lies 15.1 meV per Fe higher. An order that turns over less often, as with two layers up and two down, or unevenly, as with one spin in four, lies closer to parallel spins, at +12.3 meV per Fe with the full k-points, but isn't counted as the best other state. The list leaves out further states, from +93 up."]}}